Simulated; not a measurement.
{"series": "one dangling bond's passivants (at H112, a dangling bond on Ge, backed by two Ge and one Si) in a stack of SiO₂ on relaxed Si₀.₂₅Ge₀.₇₅(001), by the passivant", "what_changes": "the passivant", "about": "These values are gathered from the members' own records, and the series may have further members that aren't given here. A pair of members is compared in the methods that have both. The methods disagree on it if two put it in opposite orders, each by more than any stated margin, and it's otherwise too close to tell if one is within that margin. Signs are counted likewise. A percentage is null where the mean size is within the margin. Agreement between methods doesn't show that they're right.", "quantities": [{"quantity": "the binding energy against the free atoms or radicals, in eV, with the Fermi level at mid-gap in Si₀.₂₅Ge₀.₇₅", "methods_and_checks": ["Plane-wave PAW DFT, with waves that fade out about a cutoff of 510 eV and end at 561, the one k-point (¼, ¼, ¼) and 0.01 eV of Gaussian smearing. The meta-GGA r²SCAN and the screened hybrid HSE06 each relaxed all the atoms, at a fixed lattice. The learned potential PET-MAD proposed the forms. Each defect is in its lowest held charge, and a group such as OH is whole unless a note says otherwise. A layer's band edges are calculated apart, in the same functional on a k-mesh, and lined up by the potential at its inner atoms. They are the bulk material's, and lack a thin layer's confinement, though a monolayer's are those of the lone sheet. A crystal's have r²SCAN's shift from spin–orbit coupling, which nothing else has, and a glass's lie in the tails of its bands. Against 10 measured activation energies of H₂'s reaction with dangling bonds and of the H's loss, with zero-point terms, HSE06 was 0.35 eV off on average (16% of their size). That missed our marks, but beat predicting no change between like cases. The others' mean misses were: HISS 0.36 eV (17%), r²SCAN 0.39 eV (18%). At the Si and Ge of a channel, its barriers counted from H₂ in the gas were on average 0.33 eV too low (21%), and its energies to free an H atom 0.48 eV too high (18%). Some of the measured barriers count from H₂ dissolved in the oxide, which could move that first error by 0.1 eV (6%) either way. Those are all in Si, SiGe, SiC or SiO₂, and no other material's, passivant's or step's energy was checked. r²SCAN's anharmonic X–H stretches were on average 2.6% from 12 measured ones, some of them on free surfaces. That failed our check, as it did no better between like cases than predicting no change. Against 10 measured levels of dangling bonds at Si and SiC under SiO₂, HSE06 was 0.58 eV off on average (28% of the gap). That failed our check, as it did no better between like cases than predicting no change. On Si its +1/0 levels were on average 0.31 eV too low (28%), and its 0/−1 levels 0.13 eV too high (12%). On SiC those of a C adatom over a second-layer C, which may not be the measured centre, were 2.01 eV too high (62%). Against 46 measured levels of main-group defects in bulk crystals, placed in the middle of such stacks' channels, HSE06 gave a value for 43, and was 0.13 eV off on average (7% of the gap). That missed our marks, but beat predicting no change between like cases. Against 24 measured levels of transition metals placed likewise, HSE06 was 0.18 eV off on average (13% of the gap). That passed our check. Against 9 measured levels in insulators, which are less surely assigned, HSE06 gave a value for 7, and was 0.54 eV off on average (8% of the insulator's calculated gap), mostly too low. That missed our marks, but beat predicting no change between like cases. Against 36 measured valence offsets at insulators, HSE06 was 0.73 eV off on average (36% of their size), mostly too low. That missed our marks, but beat predicting no change between like cases. HSE06's isotropic hyperfine couplings were a median of 22% from 9 measured ones. That missed our marks, but beat predicting no change between like cases. For SiO₂ on relaxed Si₀.₂₅Ge₀.₇₅(001), the HSE06 barrier for electrons from Si₀.₂₅Ge₀.₇₅ into amorphous SiO₂, as a mean over its interfaces, is 0.81 eV (26%) under one laboratory's measurement. On SiO₂ on relaxed Si₀.₂₅Ge₀.₇₅(001): The alloy's order has two planes of pure Ge and two of half Ge in turn, which a trend with depth will follow."], "members": [{"member": "Cl", "note": "At mid-gap HSE06 has the charge −1 when bare, and 0 with the passivant. The stack was built round an H atom at this site, so a larger passivant may have less room than one that was there as the insulator grew.", "HSE06": 3.27, "HISS": 3.38, "r²SCAN": 3.38}, {"member": "F", "note": "At mid-gap HSE06 has the charge −1 when bare, and 0 with the passivant. The stack was built round an H atom at this site, so a larger passivant may have less room than one that was there as the insulator grew.", "HSE06": 4.56, "HISS": 4.73, "r²SCAN": 4.69}, {"member": "H", "note": "At mid-gap HSE06 has the charge −1 when bare, and 0 with the passivant.", "HSE06": 3.1, "HISS": 3.26, "r²SCAN": 3.1}, {"member": "OH", "note": "At mid-gap HSE06 has the charge −1 when bare, and 0 with the passivant. The stack was built round an H atom at this site, so a larger passivant may have less room than one that was there as the insulator grew.", "HSE06": 3.61, "HISS": 3.75, "r²SCAN": 3.67}], "agreement": {"margin": 0.05, "all methods": {"on_each_member's_sign": {"agree": 4, "disagree": 0}, "on_each_pair's_order": {"agree": 6, "disagree": 0}}, "HISS against HSE06": {"on_each_member's_sign": {"agree": 4, "disagree": 0}, "on_each_pair's_order": {"agree": 6, "disagree": 0}, "mean_difference": 0.145, "mean_absolute_difference_as_percent_of_the_mean_size": 4.0, "mean_absolute_difference_in_changes_between_members_as_percent_of_their_mean_size": 4.2}, "r²SCAN against HSE06": {"on_each_member's_sign": {"agree": 4, "disagree": 0}, "on_each_pair's_order": {"agree": 6, "disagree": 0}, "mean_difference": 0.075, "mean_absolute_difference_as_percent_of_the_mean_size": 2.1, "mean_absolute_difference_in_changes_between_members_as_percent_of_their_mean_size": 9.3}}}, {"quantity": "the energy that passivation takes up, in eV, with atoms exchanged with their elements and the Fermi level at mid-gap in Si₀.₂₅Ge₀.₇₅", "methods_and_checks": ["Plane-wave PAW DFT, with waves that fade out about a cutoff of 510 eV and end at 561, the one k-point (¼, ¼, ¼) and 0.01 eV of Gaussian smearing. The meta-GGA r²SCAN and the screened hybrid HSE06 each relaxed all the atoms, at a fixed lattice. The learned potential PET-MAD proposed the forms. Each defect is in its lowest held charge, and a group such as OH is whole unless a note says otherwise. A layer's band edges are calculated apart, in the same functional on a k-mesh, and lined up by the potential at its inner atoms. They are the bulk material's, and lack a thin layer's confinement, though a monolayer's are those of the lone sheet. A crystal's have r²SCAN's shift from spin–orbit coupling, which nothing else has, and a glass's lie in the tails of its bands. Against 10 measured activation energies of H₂'s reaction with dangling bonds and of the H's loss, with zero-point terms, HSE06 was 0.35 eV off on average (16% of their size). That missed our marks, but beat predicting no change between like cases. The others' mean misses were: HISS 0.36 eV (17%), r²SCAN 0.39 eV (18%). At the Si and Ge of a channel, its barriers counted from H₂ in the gas were on average 0.33 eV too low (21%), and its energies to free an H atom 0.48 eV too high (18%). Some of the measured barriers count from H₂ dissolved in the oxide, which could move that first error by 0.1 eV (6%) either way. Those are all in Si, SiGe, SiC or SiO₂, and no other material's, passivant's or step's energy was checked. r²SCAN's anharmonic X–H stretches were on average 2.6% from 12 measured ones, some of them on free surfaces. That failed our check, as it did no better between like cases than predicting no change. Against 10 measured levels of dangling bonds at Si and SiC under SiO₂, HSE06 was 0.58 eV off on average (28% of the gap). That failed our check, as it did no better between like cases than predicting no change. On Si its +1/0 levels were on average 0.31 eV too low (28%), and its 0/−1 levels 0.13 eV too high (12%). On SiC those of a C adatom over a second-layer C, which may not be the measured centre, were 2.01 eV too high (62%). Against 46 measured levels of main-group defects in bulk crystals, placed in the middle of such stacks' channels, HSE06 gave a value for 43, and was 0.13 eV off on average (7% of the gap). That missed our marks, but beat predicting no change between like cases. Against 24 measured levels of transition metals placed likewise, HSE06 was 0.18 eV off on average (13% of the gap). That passed our check. Against 9 measured levels in insulators, which are less surely assigned, HSE06 gave a value for 7, and was 0.54 eV off on average (8% of the insulator's calculated gap), mostly too low. That missed our marks, but beat predicting no change between like cases. Against 36 measured valence offsets at insulators, HSE06 was 0.73 eV off on average (36% of their size), mostly too low. That missed our marks, but beat predicting no change between like cases. HSE06's isotropic hyperfine couplings were a median of 22% from 9 measured ones. That missed our marks, but beat predicting no change between like cases. For SiO₂ on relaxed Si₀.₂₅Ge₀.₇₅(001), the HSE06 barrier for electrons from Si₀.₂₅Ge₀.₇₅ into amorphous SiO₂, as a mean over its interfaces, is 0.81 eV (26%) under one laboratory's measurement. On SiO₂ on relaxed Si₀.₂₅Ge₀.₇₅(001): The alloy's order has two planes of pure Ge and two of half Ge in turn, which a trend with depth will follow."], "members": [{"member": "Cl", "note": "At mid-gap HSE06 has the charge −1 when bare, and 0 with the passivant. The stack was built round an H atom at this site, so a larger passivant may have less room than one that was there as the insulator grew.", "HSE06": -1.97, "HISS": -2.17, "r²SCAN": -2.08}, {"member": "F", "note": "At mid-gap HSE06 has the charge −1 when bare, and 0 with the passivant. The stack was built round an H atom at this site, so a larger passivant may have less room than one that was there as the insulator grew.", "HSE06": -3.79, "HISS": -4.08, "r²SCAN": -3.83}, {"member": "H", "note": "At mid-gap HSE06 has the charge −1 when bare, and 0 with the passivant.", "HSE06": -0.83, "HISS": -1.0, "r²SCAN": -0.77}, {"member": "N in place of the Ge", "note": "At mid-gap HSE06 has the charge −1 when bare, and 0 with the passivant.", "HSE06": 0.64, "HISS": 0.83, "r²SCAN": 0.53}, {"member": "OH", "note": "At mid-gap HSE06 has the charge −1 when bare, and 0 with the passivant. The stack was built round an H atom at this site, so a larger passivant may have less room than one that was there as the insulator grew.", "HSE06": -3.22, "HISS": -3.52, "r²SCAN": -3.22}], "agreement": {"margin": 0.05, "all methods": {"on_each_member's_sign": {"agree": 5, "disagree": 0}, "on_each_pair's_order": {"agree": 10, "disagree": 0}}, "HISS against HSE06": {"on_each_member's_sign": {"agree": 5, "disagree": 0}, "on_each_pair's_order": {"agree": 10, "disagree": 0}, "mean_difference": -0.154, "mean_absolute_difference_as_percent_of_the_mean_size": 11.0, "mean_absolute_difference_in_changes_between_members_as_percent_of_their_mean_size": 9.8}, "r²SCAN against HSE06": {"on_each_member's_sign": {"agree": 5, "disagree": 0}, "on_each_pair's_order": {"agree": 10, "disagree": 0}, "mean_difference": -0.04, "mean_absolute_difference_as_percent_of_the_mean_size": 3.1, "mean_absolute_difference_in_changes_between_members_as_percent_of_their_mean_size": 4.0}}}]}